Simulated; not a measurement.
{"formula": "YSc2Au2", "space_group": "P4/mbm", "property": "Mössbauer parameters", "of": {"nucleus": "197Au"}, "method": {"name": "r²SCAN", "program": "dft", "known_error": "Those of linear gold(I) were 11 to 38% too small, and those of square-planar gold(III) up to 1.9 mm/s off, most of all where the measured one is near zero. These runs use the DFT code's usual PAW data, as the ground state did."}, "notes": ["The hyperfine field rests on the calculated magnetic order, leaves out its orbital and dipolar parts, which can be as large, and isn't given as a value. It has hardly been tested at this nucleus, and may be several times off.", "Spin–orbit coupling is left out, which can move the gradients at and beside Au. In our tests it moved some heavy elements' by next to nothing, and Bi's in Bi₂Se₃ by over half.", "The gradients are those of the magnetic state, whose order, uneven filling of the orbitals or slight distortion can give a site a gradient or an asymmetry that the structure's symmetry forbids.", "Where the asymmetry is near 1, the signs and Vzz's axis say little.", "The line was fitted to shifts from −1.47 to +2.45 mm/s, so one outside that range may be further off."], "caution": "The crystal's structure or ground state is in some doubt; see the notes after the results.", "structure": {"cell": {"a": 7.878, "c": 3.57}, "sites": [["Y", "2a", 0, 0, 0], ["Sc", "4h", 0.1597, 0.6597, 0.5], ["Au", "4g", 0.3663, 0.8663, 0]], "relaxed_in": "r²SCAN", "starting_structure": "a calculated one from the Alexandria database"}, "values": {"sites": {"Au": {"isomer_shift_mm_per_s": null, "quadrupole_splitting_mm_per_s": 2.63, "Vzz_1e21_V_per_m2": 21.8, "asymmetry": 0.94, "Vzz_axis": "along c", "contact_hyperfine_field_T": null}}}, "ground_state": {"method": "r²SCAN", "program": "dft", "energy_above_hull_meV_per_atom": 119, "magnetic_order": "ferromagnetic", "kind_of_order_is_decided_in_this_method": false}, "notes_on_the_results": {"notes": ["The parameters are for atoms at rest. Velocities are for the γ ray of 77.3 keV. The splitting has the sign of eQVzz, for the ground level's tabulated quadrupole moment Q of +547 mb (Stone, IAEA, INDC(NDS)-0833, 2021).", "At Au the isomer shift comes out as +6.57 mm/s.", "At Au the calculation gives a contact hyperfine field of −12.7 T, counted as positive along the crystal's net spin moment.", "By Löwdin's projections in the DFT code, Au's d orbitals hold 9.57 electrons, and dxy + dx²−y² − (dxz + dyz)/2 − dz² is −0.04, with z along the axis of Vzz. These counts move charge from anions to cations, so they compare only between sites with like neighbours, and to about 0.03 electron. A positive imbalance makes Vzz more positive, but uneven p orbitals, which aren't counted, often outweigh it.", "The isomer shift is against a source in Pt, from the density at the nucleus by a straight line that is fitted to the measured shifts of 12 sites. It misses those by nearly a fifth of their range, so the shift isn't given as a value.", "The remaining notes are on the crystal's structure and ground state.", "The magnetic order is undecided, since the lowest states are too close to rank with confidence. DFT often gives a metal weak moments that the real one lacks, so this one's may not be real.", "We don't give the band gap with spin–orbit coupling, which is in doubt."]}, "run_times": {"this_property": ["r²SCAN single point with electric field gradients (10 atoms, 1,792 k-points, spin-polarised): 10 min on 4 vCPUs (Intel Xeon).", "r²SCAN single point with electric field gradients on a coarser k-mesh as a check (10 atoms, 882 k-points, spin-polarised): 2.9 min on 4 vCPUs (Intel Xeon).", "r²SCAN single point (10 atoms, 400 k-points, spin-polarised): 37 s on 16 vCPUs (AMD EPYC).", "Together these used 62 vCPU-minutes."]}}